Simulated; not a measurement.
{"fragment": "Al(iPr-amd)(CH3)2", "formula": "AlC10H23N2", "abbreviations": {"iPr-amd": "N,N'-diisopropylacetamidinate, C8H17N2"}, "face": "θ-CuAl₂(101)", "about": "Part of a network of reactions for the thermal atomic layer deposition of CuAl2 on itself. The slab was cut from the crystal at rev-vdW-DF2's lattice (a = 6.044, c = 4.870 Å), and is 6.3 Å thick, with its lowest 42% of atoms held and Al and Cu outermost. In rev-vdW-DF2 its surface energy is 20% above that of the lowest face that was tried, (001), at chemical potentials midway between those of the film's equilibria with its two neighbouring solids. In rev-vdW-DF2's tests of this slab with Cl, CO and an adatom, a finer k-mesh than the energies' moved an energy of adsorption by up to 0.03 eV (2.5%), a wider cell (where the site was the same) by 0.01 eV (1.1%), and more held layers by 0.11 eV (10.4%), where the percentages are of those energies' mean size. By rev-vdW-DF2's static energies this ending would take up more Al even at the film's Al-poor limit, so a lone fragment here binds to a face that would probably be partly covered. The film is taken to be this form of the crystal, though it may grow in another, or be amorphous.", "method": "Plane-wave PAW DFT. rev-vdW-DF2 made the structures and vibrations, from starts that learned potentials proposed, and r²SCAN+rVV10, optB88-vdW and RPBE are single points on those structures. optB88-vdW is close kin to rev-vdW-DF2, so their agreement shows little, and RPBE has no dispersion, so it binds large fragments too weakly. A star marks what is adsorbed. Each fragment is alone in its cell on a clean face, where a film that grows is crowded and rough. Energies are electronic, with no zero-point energy unless they say so. The slab is Al64Cu32, with its lowest 40 atoms held, in a cell of 1.88 nm² by 25 Å, with a dipole correction. Its k-mesh is 2×2 shifted for structures and 2×2 shifted for energies, which are extrapolated from a Gaussian smearing of 0.2 eV. Each energy had a search for lower electronic states. rev-vdW-DF2's also tested for a magnet, and the other methods have spin only where it found one. Free molecules and solids were relaxed in rev-vdW-DF2 too, in cells and meshes of their own, and each method has one cutoff for them and the slab. Atoms count as bonded within 1.22 times the sum of their covalent radii plus 0.1 Å, and hollows of different stacking aren't told apart. Wavenumbers are with the slab held still, so by the reduced mass the stretch of a bond to one of its atoms is too low, by up to about half where that atom is much the lighter.", "search": "The learned potential PET-MAD relaxed 112 starts, which were made by docking it at random sites. It then tried 96 changes to the lowest. Another learned potential relaxed 144 more starts. DFT relaxed 4 of the proposed structures.", "known_errors": ["Against 9 binding energies of H, O and small molecules on Ru, Rh and Ir, derived from measurements, the mean absolute error was 0.33 eV (29% of the mean size) in rev-vdW-DF2, 0.49 (43%) in r²SCAN+rVV10, 0.33 (29%) in optB88-vdW and 0.29 (25%) in RPBE. In rev-vdW-DF2, all of them were too strong. RPBE's error is mostly that of NH₃ and two alkanes, which it binds too weakly or not at all. In rev-vdW-DF2, 7 differences between them of over 0.2 eV (0.61 on average) were 25% off, and 100% had the right sign. So rev-vdW-DF2 missed our pass mark (0.2 eV and 25%, with differences under 50% off and 85% right in sign). Trends between faces are barely tested. No measured case had a halogen, a precursor or a large ligand, or was on Mo or a compound.", "In all 26 whole reactions that were checked against tabulated enthalpies (of metal halides, carbonyls and RuO₄), all four methods put the way from the gaseous precursor to the film too far uphill, by a mean 1.6 to 1.9 eV a molecule (47% to 57% of the mean size). Their spread doesn't show this error, and how it's shared among the steps is unknown.", "A random 75 early fragments were searched again, about three times as hard and from another seed. In rev-vdW-DF2 that found a state over 0.1 eV lower (3% of a mean formation energy) in 6 of them, by at most 0.8 eV. The larger ones among them had had about 50 to 65 starts on PET-MAD, where later ones have 112."], "first_starts_that_became_something_else_on_PET-MAD": {"Al(iPr-amd)(CH3)* + CH3*": 29}, "adsorption_energy_eV": {"reaction": "Al(iPr-amd)(CH3)2(g) → Al(iPr-amd)(CH3)2*", "rev-vdW-DF2": -0.99, "r²SCAN+rVV10": -1.15, "optB88-vdW": -1.15, "RPBE": 1.0, "range": "2.15 eV, 200% of their mean size (0.16 eV without RPBE)", "signs": "differ, but only by RPBE's"}, "formation_energy_eV": {"reaction": "Al(solid) + 10 CH4(g) + 2 NH3(g) → Al(iPr-amd)(CH3)2* + 11.5 H2(g)", "rev-vdW-DF2": 5.68, "r²SCAN+rVV10": 6.5, "optB88-vdW": 5.21, "RPBE": 9.6, "range": "4.39 eV, 65% of their mean size (1.29 eV without RPBE)", "signs": "agree"}, "desorption": {"about": "Whole, by detailed balance with an ideal gas, assuming that every collision sticks with no barrier, on 15 sites a nm². It may react sooner. The adsorbate's atoms vibrate harmonically on a rigid slab, with imaginary modes and those under 50 cm⁻¹ raised to that, which understates the entropy of what is loosely bound.", "°C": [200, 300, 400], "rev-vdW-DF2_zero_point_change_on_adsorbing_eV": 0.03, "free_energy_of_adsorption_at_10_Pa_eV": {"rev-vdW-DF2": [0.62, 0.94, 1.27], "r²SCAN+rVV10": [0.46, 0.79, 1.11], "optB88-vdW": [0.46, 0.79, 1.11]}, "log10_rate_constant_per_s": {"rev-vdW-DF2": [10.3, 12.0, 13.2], "r²SCAN+rVV10": [8.7, 10.6, 12.0], "optB88-vdW": [8.7, 10.7, 12.0], "range": [1.6, 1.4, 1.2]}, "unbound_at_this_structure_or_too_weakly_bound_for_a_rate_in": ["RPBE"]}, "in_rev-vdW-DF2": {"bonded": "Al to 1 Al and 1 Cu; C to 1 Al; N to 1 Al (×2)", "bonds_to_the_slab_Å": {"Al1–Cu(s)": [2.53], "Al1–Al(s)": [3.02], "C14–Al(s)": [2.51], "N15–Al(s)": [2.13], "N26–Al(s)": [2.01]}, "own_bonds_Å": {"Al1–C2": 1.99, "Al1–C6": 2.0, "C10–C14": 1.5, "Al1–N15": 2.09, "C14–N15": 1.4, "N15–C16": 1.5, "C16–C18": 1.53, "C16–C22": 1.53, "C14–N26": 1.31, "N26–C27": 1.47, "C27–C29": 1.53, "C27–C33": 1.53}, "bader_charge_e": -0.4, "bader_charges_e": {"Al1": 2.15, "C2": -0.69, "C6": -0.71, "C10": 0.02, "C14": 0.96, "N15": -1.43, "C16": 0.31, "C18": 0.01, "C22": 0.01, "N26": -1.34, "C27": 0.34, "C29": 0.02, "C33": 0.01}, "work_function_eV": {"clean": 4.58, "with_it": 3.84}, "d_band_centre_of_the_bonded_atoms_when_clean_eV": -3.3, "largest_move_of_a_slab_atom_Å": 0.45, "wavenumbers_cm-1": "44 52 59 65 79 93 103 117 123 129 134 144 163 172 180 191 193 198 220 227 229 235 246 251 259 301 333 359 404 410 439 513 545 564 586 592 603 639 655 682 688 767 786 858 900 901 907 920 927 971 1014 1039 1096 1113 1117 1130 1145 1167 1171 1173 1253 1286 1292 1322 1342 1348 1349 1358 1370 1372 1388 1394 1396 1401 1412 1421 1422 1426 1431 1438 1446 1449 1453 1460 1566 2831 2876 2897 2909 2919 2938 2944 2955 2959 2964 2971 2985 3001 3005 3006 3008 3012 3015 3018 3020 3041 3058 3087", "poses_and_their_eV_above_it_on_the_structures_mesh": [["Al to 1 Al and 1 Cu; C to 1 Al; N to 1 Al (×2)", 0.0], ["Al to 1 Al and 1 Cu; N to 1 Al", 0.05], ["Al to 1 Cu; N to 1 Al", 0.07], ["N to 1 Al", 0.15]], "structure_Å": "Al1 0.00 0.00 2.11; C2 -1.58 0.33 3.26; H3 -2.50 -0.20 2.95; H4 -1.40 0.10 4.32; H5 -1.81 1.41 3.20; C6 1.55 1.16 2.59; H7 2.56 0.77 2.39; H8 1.48 1.40 3.67; H9 1.48 2.12 2.05; C10 -0.63 -2.84 4.44; H11 -0.05 -3.72 4.76; H12 -0.20 -1.96 4.93; H13 -1.65 -2.97 4.78; C14 -0.56 -2.68 2.95; N15 0.49 -2.02 2.31; C16 1.89 -2.36 2.73; H17 2.51 -1.93 1.91; C18 2.38 -1.74 4.04; H19 3.48 -1.75 4.05; H20 2.06 -0.69 4.16; H21 2.04 -2.31 4.92; C22 2.13 -3.87 2.75; H23 1.70 -4.36 1.87; H24 3.20 -4.08 2.76; H25 1.68 -4.34 3.64; N26 -1.45 -3.08 2.08; C27 -2.72 -3.75 2.38; H28 -3.12 -3.99 1.37; C29 -3.75 -2.84 3.04; H30 -3.46 -2.53 4.06; H31 -4.71 -3.37 3.11; H32 -3.92 -1.93 2.44; C33 -2.54 -5.09 3.09; H34 -1.74 -5.67 2.62; H35 -2.31 -4.97 4.16; H36 -3.47 -5.67 3.01; Cu(s) -0.81 -0.10 -0.29; Al(s) -0.45 -2.48 0.45"}, "run_times": ["a search for a fragment's poses with the learned potential PET-MAD (132 atoms): 2,271 s on 16 vCPUs (Intel Xeon).", "relaxations with a learned potential, and not DFT (132 atoms): 23 s on one shared H100.", "rev-vdW-DF2 relaxation of a slab, 5 runs (96 to 132 atoms): 142 to 1,491 s each on 16 vCPUs (AMD EPYC, Intel Xeon).", "rev-vdW-DF2 single point on a slab, with a search for lower electronic states, 4 runs (96 to 132 atoms): 40 to 222 s each on 16 vCPUs (AMD EPYC, Intel Xeon).", "r²SCAN+rVV10 single point on a slab, with a search for lower electronic states, 2 runs (96 to 132 atoms): 136 to 412 s each on 16 vCPUs (Intel Xeon).", "optB88-vdW single point on a slab, with a search for lower electronic states, 2 runs (96 to 132 atoms): 31 to 60 s each on 16 vCPUs (AMD EPYC).", "RPBE single point on a slab, with a search for lower electronic states, 2 runs (96 to 132 atoms): 27 to 30 s each on 16 vCPUs (AMD EPYC).", "rev-vdW-DF2 force constants of an adsorbate by finite differences in the DFT code, 6 runs (132 atoms): 955 to 1,936 s each on 16 vCPUs (AMD EPYC, Intel Xeon)."]}